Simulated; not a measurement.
{"formula": "Pd4Se", "space_group": "Fdd2", "property": "relaxed structure and formation energy", "method": {"name": "r²SCAN", "program": "dft", "known_error": "On compounds other than oxides and halides in our tests, it missed measured formation enthalpies by 0.06 eV per atom and volumes by 1.6% on average. Its competing phases and elements may have used any of our builds. Put on one zero, their energies agreed within 0.13 meV per atom in nine of ten, but about one magnetic run in fifty ended in another state."}, "notes": ["A learned potential took the relaxation's first steps, and DFT finished it. No distortion of lower symmetry was looked for, except any that an order of spins or orbitals brings, so the crystal may be unstable against one.", "The hull is built from a list of measured and predicted phases of these elements, in the same method. Most of those were relaxed by a learned potential and then loosely by DFT, which in a few left the potential's cell as it was.", "In our tests the cohesive energies of 22 transition metals missed by 0.4 eV per atom on average, and a compound carries its elements' errors in proportion.", "The states at the Fermi level are averaged over about 0.1 eV.", "A label such as Pd1 counts that element's sites, in the structure's order.", "The formation energy is relative to fcc Pd (ferromagnetic in r²SCAN, unlike the real metal; the moments lower that metal by about 10 meV per Pd atom) and trigonal Se."], "values": {"formation_energy_eV_per_atom": -0.091, "energy_above_hull_meV_per_atom": 83, "cohesive_energy_eV_per_atom": 3.88, "band_gap_eV": 0.0, "states_at_fermi_level_per_eV_per_atom": 0.5, "unenhanced_sommerfeld_coefficient_mJ_per_K2_per_mol_of_atoms": 1.17, "density_g_per_cm3": 10.49, "volume_Å3_per_atom": 15.98, "magnetic_order": "none", "dimensions_of_bonding": 3, "is_polar": true, "nearest_neighbours_Å": {"Pd–Se": 2.44}, "neighbours": {"Pd1": "2 Se at 2.48 and 2.64 Å and 9 Pd at 2.70 to 3.15 Å", "Pd2": "2 Se at 2.44 and 2.63 Å and 8 Pd at 2.70 to 3.17 Å", "Se": "8 Pd at 2.44 to 2.64 Å"}, "lowest_mixture_of_other_formulas": [{"formula": "Pd7Se4", "space_group": "P2_12_12", "share_of_atoms": 0.55, "formation_energy_eV_per_atom": -0.302, "structure_is_from": "the Materials Project"}, {"formula": "Pd", "share_of_atoms": 0.45}], "energy_above_that_mixture_meV_per_atom": 75}, "measured": ["Measured on Pd4Se (P-421c): band gap 0 eV (a metal, no gap).", "Measured on Pd4Se (P-421c): density 10.74 g/cm³ (pycnometry)."], "structure": {"cell": {"a": 9.973, "b": 11.81, "c": 5.425}, "sites": [["Pd", "16b", 0.0716, 0.1189, 0], ["Pd", "16b", 0.0917, 0.1851, 0.5], ["Se", "8a", 0, 0, 0.6104]], "relaxed_in": "r²SCAN", "before_relaxation": {"source": "a calculated one from the Alexandria database", "space_group": "Fdd2", "cell": {"a": 9.869, "b": 12.142, "c": 5.445}, "sites": [["Pd", "16b", 0.0713, 0.1144, 0], ["Pd", "16b", 0.0855, 0.1865, 0.5033], ["Se", "8a", 0, 0, 0.6074]]}}, "notes_on_the_results": {"notes": ["The crystal lies 83 meV per atom above another structure of this formula, one from the Materials Project in space group P-42_1c. That structure has a formation energy of −0.174 eV per atom and 15.8 Å³ per atom, and is listed with 10 atoms in its primitive cell. On its own mesh of k-points, that structure's gap is zero in r²SCAN. The Materials Project or the COD lists a sample in that space group.", "No lower state came from starting with parallel spins."]}, "run_times": {"relaxation_and_ground_state": ["The learned potential PET-MAD, first guess at the structure, which DFT may not use (10 atoms): 10 s on 4 vCPUs (AMD EPYC).", "r²SCAN single point, 5 runs (10 atoms): from 20 s (75 k-points, spin-polarised) to 50 s (640 k-points) on 4 vCPUs (AMD EPYC), summing to 2.5 min.", "r²SCAN relaxation (10 atoms, 240 k-points, 6 steps): 17 s on 16 vCPUs (AMD EPYC).", "r²SCAN single point with band energies (10 atoms, 320 k-points, bands at 258 k-points): 22 s on 16 vCPUs (AMD EPYC).", "Together these used 21 vCPU-minutes."]}}